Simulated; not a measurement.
{"formula": "Cu2SnS3", "space_group": "Cc", "property": "relaxed structure and ground state", "method": {"name": "RPBE", "program": "dft", "in_general": "The crystal is relaxed with density functional theory in a plane-wave PAW code, using RPBE, a GGA functional, with spin. DFT starts from a learned potential's guess (PET-MAD or PET-OMat) where that lies near the starting structure, and from the starting structure too where the guess goes far. A few collinear magnetic orders are tried wherever a moment survives, and the relaxation keeps the starting symmetry unless such an order lowers it. All this is at 0 K, for perfectly ordered crystals, without zero-point energy, spin–orbit coupling, a Hubbard U or long-range dispersion forces."}, "values": {"volume_Å3_per_atom": 21.41, "density_g_per_cm3": 4.42, "formation_energy_eV_per_atom": -0.281, "band_gap_eV": 0.0, "magnetic_order": "none"}, "structure": {"cell": {"a": 6.795, "b": 11.77, "c": 6.824, "beta": 109.7}, "sites": [["Cu", "4a", 0, 0.0817, 0], ["Cu", "4a", 0.0116, 0.2464, 0.4989], ["Sn", "4a", 0.0214, 0.4079, 0.0161], ["S", "4a", 0.3723, 0.0912, 0.1167], ["S", "4a", 0.3778, 0.26, 0.635], ["S", "4a", 0.4064, 0.4157, 0.135]], "relaxed_in": "RPBE", "starting_structure": "a measured one from the Crystallography Open Database", "before_relaxation": {"space_group": "Cc", "cell": {"a": 6.656, "b": 11.525, "c": 6.658, "beta": 109.51}, "sites": [["Cu", "4a", 0, 0.0832, 0], ["Cu", "4a", 0.0045, 0.2475, 0.4996], ["Sn", "4a", 0.007, 0.4147, 0.0023], ["S", "4a", 0.3563, 0.0905, 0.0967], ["S", "4a", 0.3751, 0.2679, 0.6327], ["S", "4a", 0.4043, 0.4104, 0.1094]]}}, "measured": ["Measured at an unlisted temperature: a = 6.656 Å, b = 11.525 Å, c = 6.658 Å and β = 109.51° (Kumar et al., Journal of Materials Chemistry A, 2021; COD 7246217). The relaxed volume is 6.7% larger. In the measured cell, the relaxed fractional coordinates put every atom within 0.14 Å of its measured place."], "notes_on_the_results": {"notes": ["Relaxed Cu₂SnS₃: space group Cc, 12 atoms in the primitive cell, 21.41 Å³ per atom, 4.42 g/cm³", "Neighbours: Cu1 has 4 S (1 at 2.34, 2 at 2.35 and 1 at 2.38 Å) [CuS₄ tetrahedron, angles 103 to 115°]. Cu2 has 4 S (2 at 2.34, 1 at 2.35 and 1 at 2.39 Å) [CuS₄ tetrahedron, angles 107 to 114°]. Sn has 4 S (1 at 2.46, 1 at 2.47 and 2 at 2.57 Å) [SnS₄ tetrahedron, angles 103 to 115°]. S1 has 2 Cu at 2.38 and 2.39 Å and 2 Sn at 2.57 Å. S2 has 3 Cu (1 at 2.34 and 2 at 2.35 Å) and 1 Sn at 2.46 Å. S3 has 3 Cu (2 at 2.34 and 1 at 2.35 Å) and 1 Sn at 2.47 Å. The shortest Cu–Sn distance is 3.78 Å and Cu–Cu 3.86 Å.", "Formation energy: −0.281 eV per atom, from fcc Cu (space group Fm-3m), grey Sn (space group Fd-3m) and orthorhombic S₈ (space group Fddd).", "Magnetism: no moments. No lower state came from starting with parallel spins.", "Band gap (RPBE): none, or under 0.05 eV, as the valence and conduction bands touch or nearly do. They are at most 0.03 eV apart, and the search goes no further. The density of states at the Fermi level, averaged over about 0.1 eV, is 0.03 per eV per atom."]}, "run_times": {"this_calculation": ["RPBE single point, 4 runs (12 atoms): from 11 s (135 k-points, light settings) to 21 s (135 k-points, spin-polarised, light settings) on 4 vCPUs (AMD EPYC), summing to 64 s.", "RPBE single point (12 atoms, 360 k-points): 26 s on 16 vCPUs (AMD EPYC).", "RPBE relaxation (12 atoms, 180 k-points, 6 steps): 37 s on 16 vCPUs (Intel Xeon).", "RPBE single point with band energies (12 atoms, 192 k-points, bands at 273 k-points): 28 s on 16 vCPUs (AMD EPYC).", "RPBE single point with band energies, 2 runs (12 atoms, 192 k-points): 20 s (bands at 32 k-points) and 20 s (bands at 17 k-points) on 4 vCPUs (AMD EPYC).", "Together these used 31 vCPU-minutes."]}}